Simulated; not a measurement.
{"formula": "PdSe2", "space_group": "C2/c", "property": "core-level binding energy in X-ray photoemission", "of": {"line": "Se 3d5/2"}, "method": {"name": "HSE06 without the valence electrons' spin–orbit coupling, with a core electron taken out of one atom in a supercell of 48 atoms, and the valence electrons relaxed (ΔSCF)", "program": "dft", "known_error": "In our tests without moments, this calculation in HSE06 put 15 measured lines of elements past Ti too low by 0.4 to 2.8 eV, so only differences between one element's crystals should be set against measurements."}, "notes": ["The hole leaves the supercell charged. The DFT code adds 0.08 eV for its periodic images, with the electrons' permittivity of 23.7 to 34.7 that it gives in r²SCAN.", "Counted from the valence band's top, an energy tells as much of that top as of the atom's charge, and a spectrum that is counted from the Fermi level would lie higher.", "The energies are the calculation's own, with no measured line to set their scale. In the supercell, the DFT code's search for a lower state of the electrons was off. Satellites, vibrations and surfaces are left out."], "caution": "The crystal's structure or ground state is in some doubt; see the notes after the results.", "structure": {"cell": {"a": 10.951, "b": 4.183, "c": 6.712, "beta": 124.91}, "sites": [["Pd", "4c", 0.25, 0.25, 0], ["Se", "8f", 0.109, 0.1624, 0.556]], "relaxed_in": "r²SCAN", "starting_structure": "a calculated one from the Open Quantum Materials Database"}, "values": {"binding_energy_from_the_valence_band_top_eV": 53.21, "counted_from": "the valence band's top"}, "ground_state": {"method": "r²SCAN", "program": "dft", "energy_above_hull_meV_per_atom": 0, "magnetic_order": "none"}, "notes_on_the_results": {"notes": ["The same calculation in plain r²SCAN gives 54.51 eV. Part of that difference is the core's own, and alike in all of the element's crystals.", "The remaining notes are on the crystal's structure and ground state.", "In r²SCAN, a gap as narrow as this crystal's is often half the real one, or less."]}, "run_times": {"this_property": ["HSE06 single point (6 atoms, 60 k-points): 16 s on 16 vCPUs (AMD EPYC).", "r²SCAN DFPT permittivity and Born charges with their ground state (6 atoms, 240 k-points, 864-point k-mesh for the density and further k-points of its own for the field's response): 96 s on 16 vCPUs (AMD EPYC).", "pydefect, image-charge correction: 2 s on 4 vCPUs (Intel Xeon).", "HSE06 ΔSCF core-level binding energy from a ground state and a spin-polarised core-hole run (48 atoms, 8 k-points): 59 min on 32 vCPUs (AMD EPYC).", "r²SCAN single point (6 atoms, 64 k-points): 11 s on 4 vCPUs (AMD EPYC).", "r²SCAN ΔSCF core-level binding energy from a ground state and a spin-polarised core-hole run (48 atoms, 8 k-points): 2.5 min on 16 vCPUs (AMD EPYC).", "Together these used 33 vCPU-hours."]}}